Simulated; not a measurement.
{"formula": "Cr8N", "space_group": "P4_2/mnm", "property": "orbital make-up of the electronic states", "method": {"name": "r²SCAN, with Löwdin's projections of the states", "program": "our DFT code", "known_error": "In our tests on 61 crystals, our DFT code and VASP agreed within 0.05 eV on a centre and 1 point on a share nine times in ten, but another choice of orbitals often changes a share by 10 to 60% of itself, and typically moves a centre by 0.1 eV, or by 0.3 for an early metal's d and 0.7 for a metal's p."}, "notes": ["Our DFT code projects the states on free atoms' orbitals, made orthogonal by Löwdin's method, and our own script averages over energy, so counts and shares are approximate.", "A shell's centre is the mean energy of the middle 80% of its filled states, over all its element's atoms, and its marks are the means around their 10% and 90% points. Its count includes its share of the bonds, so a formally empty shell has one too.", "What a shell has below the lowest energy that is counted, as in the 2s bands of N, O and F, is left out, so its count can be short.", "Energies are from the Fermi level, and states are counted down to −12 eV. A shell may have gaps between its marks, so its centre is a mean and needn't be a level. Weight in a distant band can pull a mark far out, and the centre too.", "Densities of states are of both spins, and are converged to about 5%, except beside narrow peaks and in dips. Those at the Fermi level are averaged over about 0.1 eV, so beside a steep edge they take in its tail.", "The rest of the states lies in shells that aren't named, such as most elements' outer s, or in no orbital, as between the atoms. Most metals' empty p shells aren't projected on, so their neighbours' counts and shares take in part of that weight.", "The remaining notes are on the crystal's structure and ground state.", "r²SCAN can give a metal moments that are too large, or that the real one lacks, and can choose the wrong order.", "r²SCAN puts the magnetic metals Cr, Fe and Co too low in energy beside many of their compounds, so this crystal's energy above the hull may be too high."], "values": {"filled_shells": {"Cr 3d": {"electrons_per_atom": 5.0, "centre_eV": -2.68, "lower_mark_eV": -4.5, "upper_mark_eV": -1.4}, "N 2p": {"electrons_per_atom": 4.2, "centre_eV": -6.58, "lower_mark_eV": -7.7, "upper_mark_eV": -3.0}}, "states_at_the_fermi_level_per_eV_per_atom": 0.47, "mean_states_per_eV_per_atom_in_ranges_from_the_fermi_level": {"−1.5 to 0 eV": 0.43, "−0.3 to 0 eV": 0.27, "0 to 0.3 eV": 0.62, "0 to 1.5 eV": 1.3}, "shares_at_the_fermi_level_percent": {"Cr 3d": 90, "N 2p": 2, "the rest": 8}, "states_at_the_fermi_level_per_eV_per_atom_of_its_element": {"Cr 3d": 0.47, "N 2p": 0.066}}, "structure": {"cell": {"a": 8.621, "c": 2.947}, "sites": [["Cr", "4f", 0.1583, 0.1583, 0], ["Cr", "4f", 0.3903, 0.3903, 0], ["Cr", "8i", 0.1143, 0.6303, 0], ["N", "2a", 0, 0, 0]], "relaxed_in": "r²SCAN", "starting_structure": "a guess, made by putting other elements into another crystal's structure, and relaxing or resizing it with learned potentials"}, "ground_state": {"method": "r²SCAN", "program": "our DFT code", "energy_above_hull_meV_per_atom": 104, "magnetic_order": "antiferromagnetic"}, "notes_on_the_results": {"notes": ["Within 1.5 eV of the Fermi level the density of states, per eV and atom and averaged over about 0.1 eV, is highest (1.78) at +1.40 eV. Within 1.5 eV of the Fermi level it is lowest (0.093) at −0.30 eV."]}, "run_times": {"this_property": ["Our DFT code, r²SCAN single point with density of states (18 atoms, 192 k-points, 1,408-point k-mesh for the density of states, spin-polarised): 2.1 min on 16 vCPUs (AMD EPYC)."]}}